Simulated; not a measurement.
{"formula": "Co2C", "space_group": "Pnnm", "property": "band gap", "method": {"name": "HSE06, without phonons or spin–orbit coupling", "program": "dft", "known_error": "In our tests HSE06 closed several narrow gaps, of up to 0.3 eV, and an optical one of 0.75 eV. A zero can also be false where the real crystal has a lower symmetry."}, "notes": ["The remaining notes are on the crystal's structure and ground state.", "r²SCAN puts the magnetic metals Cr, Fe and Co too low in energy beside many of their compounds, so one that has been made can seem unstable, most of all where that element is among its competing phases.", "r²SCAN can give a metal moments that are too large, or that the real one lacks, and can choose the wrong order."], "values": {"band_gap_eV": 0.0, "sizes_of_the_largest_moments_within_atomic_spheres_μB": {"Co": 1.07}}, "structure": {"cell": {"a": 4.293, "b": 4.41, "c": 2.855}, "sites": [["Co", "4g", 0.2591, 0.3469, 0], ["C", "2a", 0, 0, 0]], "relaxed_in": "r²SCAN", "starting_structure": "a measured one from the Crystallography Open Database"}, "ground_state": {"method": "r²SCAN", "program": "dft", "energy_above_hull_meV_per_atom": 251, "band_gap_eV": 0.0, "magnetic_order": "antiferromagnetic"}, "run_times": {"this_property": ["HSE06 single point with band energies (6 atoms, 350 k-points, bands at 9 k-points, spin-polarised): 10 min on 16 vCPUs (AMD EPYC).", "HSE06 single point (6 atoms, 350 k-points, spin-polarised): 1.7 min on 16 vCPUs (AMD EPYC).", "Together these used 3.2 vCPU-hours."]}}